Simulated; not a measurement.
{"formula": "Pd5B2", "space_group": "C2/c", "property": "surface energy and work function", "of": {"face": "(0 0 1)", "termination": "B (out of PdB), with Pd (out of PdB) at 0.87 Å and Pd at 1.43 Å beneath it as cut"}, "method": {"name": "r²SCAN on a slab", "program": "dft", "known_error": "In our r²SCAN tests, work functions were 0.2 eV too low on average and up to 0.7 (37 faces of 16 crystals), and five elements' mean surface energies within 21% of measurement; compounds' are untested."}, "notes": ["The surface stress is rough: in our test on one face of a metal, it went from 0.8 to 1.9 N/m with the mesh and the thickness.", "The cut isn't flat, but goes round some atoms.", "The cut breaks 40.7 Pd–Pd (2.78 to 2.99 Å) and 25.1 Pd–B (2.17 to 2.50 Å) bonds per nm², for the two new faces together.", "The slab is bare and stoichiometric. A learned potential (PET-OMat) chose its cut and starting positions, from which r²SCAN relaxed it. A reconstruction may have been missed, and no other thickness was tried."], "caution": "Some of these results are doubtful; see the notes after them.", "structure": {"cell": {"a": 12.864, "b": 4.961, "c": 5.492, "beta": 97.1}, "sites": [["Pd", "4e", 0, 0.0689, 0.25], ["Pd", "8f", 0.0961, 0.4089, 0.9193], ["Pd", "8f", 0.2121, 0.0709, 0.3149], ["B", "8f", 0.1145, 0.2015, 0.5782]], "relaxed_in": "r²SCAN", "starting_structure": "a measured one from the Crystallography Open Database", "slab": {"atoms": 28, "thickness_A": 10.9, "surface_cell": {"a": 4.96, "b": 6.89, "gamma": 68.9}}}, "values": {"surface_energy_J_per_m2": 1.86, "work_function_eV": 4.4, "tensile_surface_stress_averaged_over_directions_N_per_m": 2.4, "outer_atoms_move_out_from_slab_middle_A": {"B": -2.17}}, "ground_state": {"method": "r²SCAN", "program": "dft", "energy_above_hull_meV_per_atom": 8, "magnetic_order": "none"}, "notes_on_the_results": {"notes": ["Relaxing forms new Pd–B bonds of 2.10 Å in place of severed ones.", "It moves B atoms by up to 2.4 Å, so the values are of a face that has rearranged, and may no longer end as it was cut."]}, "run_times": {"this_property": ["The learned potential PET-OMat, first guess at the structure, which DFT may not use (14 atoms): 7 s on 4 vCPUs (Intel Xeon).", "The learned potential PET-OMat, screening and relaxations of candidate slabs, 3 runs (at most 112 atoms): from 49 s (1 face) to 4.2 min (14 faces) on 16 vCPUs, summing to 6.3 min.", "r²SCAN relaxation in a fixed cell, 5 runs (cell with vacuum): from 91 s (28 atoms, 56 k-points, 3 steps) to 22 min (84 atoms, 24 k-points, 5 steps) on 16 vCPUs, summing to 41 min.", "r²SCAN single point, 10 runs: from 32 s (28 atoms, 88 k-points, cell with vacuum) to 5.5 min (84 atoms, 40 k-points, cell with vacuum) on 16 vCPUs, summing to 21 min.", "Together these used 18 vCPU-hours.", "These runs were for 5 cuts of its faces together."]}}